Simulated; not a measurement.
{"material": "amorphous SiO₂/largely crystalline HfO₂ with an oxide layer of 75% Ce and 25% V", "family": "dipole layers between amorphous silica and largely crystalline hafnia", "design": {"dopant": "V", "codopant": "Ce", "share": 75}, "added_cations_1e14_per_cm2": {"Ce": 5.44, "V": 1.81}, "method": "Learned potentials made this structure. NEP89 quenched the two films, and PET-MAD relaxed them, and then, with every mass set to 25 u, melted the middle of the stack at 5000 K, held it at 3200 K for 4.5 ps, cooled it to 1400 K in 9 ps and then to 100 K, and relaxed it. r²SCAN at 500 eV (PAW, Γ point, dipole correction) then relaxed it for up to 12 steps, towards 0.12 eV/Å. Atoms tagged 0 stayed where the potentials put them, and those tagged 2 moved as one body. The undoped stacks' and crystalline oxides' values were calculated beforehand in the DFT code, with the same PAW files. A threshold shift is the vacuum step of a blank, which is the same stack with a layer of HfO₂, less this stack's.", "check_against_measurements": "This method missed its check: for six elements, differences between mean shifts were 0.32 V off, where 0.25 was allowed and predicting no change gives 0.44. That supports a large change's direction, and not its size. The other quantities are unchecked. No measured shift was compared for Ce. No measured shift was compared for V.", "limits": "There is no silicon channel, gate metal or fixed charge, and the layer was put at the interface by hand. The potentials have no explicit long-range electrostatics. PET-MAD's energies favour large dipoles more than r²SCAN's do, so it probably exaggerates differences between layers. The slab's free faces can set its gap. The melt's height is fixed by an assumed volume for each oxide, which the added thickness mostly repeats.", "note": "This is one small glass. Its step scatters from glass to glass by 0.6 to 1.2 V, depending on the layer, so only the mean of many is a prediction. A state's shares are as the DFT code divides it among the atoms, and another division would give other shares.", "zero_of_the_shifts": "The blank only adds HfO₂ to HfO₂, which should shift nothing, yet its vacuum step lies 0.26 ± 0.05 V from that of the stack with no layer, for an unknown cause. So the zero of these shifts is unsure by about that much, and those from the blank were mostly more negative than the measured ones.", "threshold_shift_of_all_cells_V": {"mean": -0.461, "standard_error": 0.061, "cells": 122, "mean_from_the_stack_with_no_layer": -0.198}, "r2SCAN": {"vacuum_step_hafnia_less_silica_eV": -1.026, "slab_gap_eV": 0.705, "highest_filled_state_shares": {"Si": 0.0, "O": 0.91, "Hf": 0.04, "Ce": 0.04, "V": 0.0}, "lowest_empty_state_shares": {"Si": 0.0, "O": 0.03, "Hf": 0.0, "Ce": 0.97, "V": 0.0}, "threshold_shift_V": -0.482, "largest_force_left_eV_per_angstrom": 0.085, "dopants": {"Ce": {"effective_coordination_number": 4.22, "oxygen_bond_angstrom": 2.179, "share_of_its_oxygens_on_Si": 0.35, "share_of_its_oxygens_on_Hf": 0.43}, "V": {"effective_coordination_number": 4.44, "oxygen_bond_angstrom": 1.785, "share_of_its_oxygens_on_Si": 0.5, "share_of_its_oxygens_on_Hf": 0.1}}, "Si_O_Si_bridges": 43, "oxygens_on_one_Si": 11, "O_O_bonds": 0}, "structure_from_the_learned_potentials": {"cell_angstrom": [10.5, 10.5, 30.0], "elements": "Si O O O O O O Si O Si O O Si O Si Si O O O O O O O Si O Si Si Si O Si O O Si O Si O O O Si Si O O O O O O Si Si O O O O O O Si Si O O O O O Si Si O O O O Si O Si O Si O Hf Hf O Hf Hf Hf O O Hf Hf O O Hf Hf O Hf O O O O O O O Hf O Hf Hf O O O Hf O O O O O O Hf O O Hf O O O Hf O O O Hf O O O Hf O Hf O O O O O O O Hf Hf O Hf Hf O O O O Ce V O O Ce O O O O Ce Ce O O O O O Ce O O Ce V O O O O", "tags": "0001010101010001011001101010100111000001011010011110001100101100101111101222212122212212112121222111122122112211111112222221122111212121122121111111111111111111111111111", "positions_angstrom": [[4.192, 7.309, 6.475], [10.113, 2.678, 7.151], [5.676, 0.878, 5.353], [9.856, 10.416, 16.255], [7.445, 2.252, 6.859], [4.798, 5.91, 9.937], [2.158, 2.069, 6.63], [3.891, 8.94, 11.454], [2.629, 6.923, 6.248], [10.023, 4.325, 12.002], [1.363, 6.406, 8.576], [3.804, 7.514, 12.227], [7.486, 5.762, 8.81], [6.693, 7.176, 8.696], [5.198, 10.013, 6.172], [8.793, 0.247, 9.99], [8.448, 8.192, 6.609], [7.498, 5.375, 10.373], [6.258, 6.088, 12.758], [10.499, 6.681, 6.208], [5.989, 3.708, 5.485], [3.755, 3.43, 10.231], [10.378, 5.035, 10.578], [3.377, 1.341, 7.425], [0.843, 9.155, 12.843], [1.363, 6.176, 6.948], [0.827, 9.078, 11.18], [5.959, 2.256, 6.236], [2.41, 9.312, 10.826], [1.162, 3.162, 7.311], [6.44, 9.789, 7.194], [3.682, 5.876, 14.48], [0.948, 6.173, 10.118], [10.24, 10.19, 10.596], [8.837, 1.728, 7.456], [5.156, 6.067, 6.116], [8.263, 9.516, 9.012], [6.666, 4.734, 7.856], [5.213, 7.354, 9.313], [7.261, 5.05, 11.964], [4.788, 8.552, 5.569], [8.449, 8.105, 16.834], [0.401, 7.61, 10.663], [4.737, 2.256, 7.336], [5.342, 10.241, 15.262], [1.644, 3.34, 8.867], [6.424, 5.077, 6.262], [7.973, 2.187, 12.2], [7.856, 0.736, 11.295], [5.079, 7.966, 14.229], [8.757, 5.165, 12.635], [8.926, 6.031, 8.126], [8.643, 1.626, 9.064], [3.774, 10.405, 6.842], [4.621, 6.425, 13.178], [9.154, 9.072, 15.718], [4.245, 7.67, 8.073], [7.83, 5.786, 5.761], [5.043, 8.616, 10.32], [1.404, 4.589, 6.625], [9.647, 9.105, 19.107], [1.101, 7.965, 13.994], [8.938, 6.659, 6.616], [8.978, 0.225, 6.844], [4.276, 4.629, 17.188], [2.813, 1.052, 8.923], [6.908, 3.429, 11.975], [2.524, 2.392, 9.874], [1.896, 1.871, 11.249], [3.759, 4.972, 10.766], [7.842, 6.822, 20.692], [8.029, 9.513, 7.401], [0.465, 2.606, 17.276], [9.569, 1.466, 24.22], [4.322, 9.3, 23.119], [0.823, 7.86, 24.644], [6.07, 1.464, 24.221], [0.915, 2.889, 19.396], [9.569, 6.716, 24.219], [2.896, 7.01, 18.927], [2.571, 8.183, 22.827], [7.819, 9.302, 23.122], [2.571, 6.712, 24.216], [5.704, 1.924, 19.464], [0.817, 5.42, 24.586], [0.82, 4.049, 23.118], [9.497, 5.469, 20.468], [7.815, 5.422, 24.592], [2.36, 0.388, 20.518], [8.105, 1.417, 20.276], [7.821, 2.614, 24.646], [9.002, 4.422, 15.729], [6.071, 2.935, 22.831], [4.195, 8.371, 16.88], [7.822, 7.864, 24.647], [4.32, 7.861, 24.645], [7.819, 4.052, 23.12], [2.911, 3.351, 14.106], [7.846, 8.065, 19.055], [6.294, 0.304, 20.491], [7.925, 2.26, 17.361], [2.57, 2.932, 22.825], [4.318, 2.611, 24.645], [4.462, 8.372, 19.29], [7.816, 0.173, 24.595], [9.558, 0.213, 22.635], [6.229, 9.521, 18.971], [1.253, 6.513, 13.35], [0.823, 2.611, 24.644], [2.566, 0.208, 22.634], [2.587, 5.67, 20.517], [6.006, 7.047, 18.859], [3.3, 1.991, 17.438], [4.216, 3.285, 18.798], [4.386, 7.021, 20.849], [0.92, 7.229, 17.343], [2.32, 5.664, 10.734], [0.821, 9.299, 23.118], [9.569, 8.187, 22.831], [6.066, 0.212, 22.635], [0.817, 0.17, 24.588], [4.32, 4.05, 23.118], [2.567, 5.458, 22.633], [0.888, 9.433, 21.009], [0.765, 0.734, 18.951], [6.071, 6.713, 24.22], [6.064, 5.461, 22.633], [6.04, 5.732, 20.484], [4.117, 5.007, 12.333], [0.732, 6.763, 20.394], [4.321, 0.17, 24.59], [1.434, 5.028, 15.552], [6.071, 8.186, 22.831], [4.358, 9.862, 20.862], [9.558, 5.462, 22.634], [7.573, 3.031, 19.176], [9.731, 0.195, 20.499], [9.57, 2.937, 22.831], [2.57, 1.463, 24.218], [1.0, 8.241, 19.093], [4.32, 5.419, 24.589], [7.88, 9.497, 20.97], [7.741, 4.281, 20.982], [0.862, 4.343, 21.004], [3.058, 6.095, 16.849], [2.122, 4.861, 14.01], [0.697, 1.652, 14.701], [2.419, 8.203, 14.931], [9.765, 6.076, 16.549], [4.415, 10.155, 12.396], [4.275, 4.405, 20.823], [0.814, 4.087, 12.944], [9.435, 2.793, 11.82], [1.748, 0.875, 16.82], [9.234, 2.23, 15.818], [2.326, 4.428, 18.882], [0.614, 1.635, 21.07], [2.921, 2.179, 20.0], [2.655, 9.532, 18.931], [10.255, 8.018, 14.976], [2.182, 1.399, 13.336], [9.075, 6.343, 18.624], [9.551, 3.791, 19.244], [6.474, 10.081, 13.51], [4.089, 9.012, 15.307], [7.728, 1.606, 13.695], [6.1, 4.371, 18.954], [8.098, 9.347, 14.502], [2.927, 0.097, 15.024]]}, "structure_after_r2SCAN": {"cell_angstrom": [10.5, 10.5, 30.0], "elements": "Si O O O O O O Si O Si O O Si O Si Si O O O O O O O Si O Si Si Si O Si O O Si O Si O O O Si Si O O O O O O Si Si O O O O O O Si Si O O O O O Si Si O O O O Si O Si O Si O Hf Hf O Hf Hf Hf O O Hf Hf O O Hf Hf O Hf O O O O O O O Hf O Hf Hf O O O Hf O O O O O O Hf O O Hf O O O Hf O O O Hf O O O Hf O Hf O O O O O O O Hf Hf O Hf Hf O O O O Ce V O O Ce O O O O Ce Ce O O O O O Ce O O Ce V O O O O", "tags": "0001010101010001011001101010100111000001011010011110001100101100101111101222212122212212112121222111122122112211111112222221122111212121122121111111111111111111111111111", "positions_angstrom": [[4.192, 7.309, 6.475], [10.113, 2.678, 7.151], [5.676, 0.878, 5.353], [9.946, 10.283, 16.127], [7.445, 2.252, 6.859], [4.795, 5.908, 9.909], [2.158, 2.069, 6.63], [3.912, 8.911, 11.425], [2.629, 6.923, 6.248], [10.031, 4.28, 11.951], [1.363, 6.406, 8.576], [3.827, 7.483, 12.178], [7.486, 5.762, 8.81], [6.693, 7.176, 8.696], [5.198, 10.013, 6.172], [8.819, 0.238, 9.968], [8.448, 8.192, 6.609], [7.506, 5.316, 10.35], [6.289, 6.021, 12.7], [10.499, 6.681, 6.208], [5.989, 3.708, 5.485], [3.785, 3.408, 10.187], [10.368, 5.014, 10.538], [3.377, 1.341, 7.425], [0.936, 9.103, 12.803], [1.363, 6.176, 6.948], [0.864, 9.061, 11.145], [5.959, 2.256, 6.236], [2.446, 9.301, 10.776], [1.162, 3.162, 7.311], [6.44, 9.789, 7.194], [3.762, 5.804, 14.422], [0.95, 6.148, 10.109], [10.264, 10.171, 10.58], [8.837, 1.728, 7.456], [5.156, 6.067, 6.116], [8.263, 9.516, 9.012], [6.666, 4.734, 7.856], [5.213, 7.354, 9.313], [7.281, 4.98, 11.933], [4.788, 8.552, 5.569], [8.56, 7.955, 16.69], [0.418, 7.592, 10.655], [4.737, 2.256, 7.336], [5.607, 10.086, 15.17], [1.644, 3.34, 8.867], [6.424, 5.077, 6.262], [8.002, 2.132, 12.166], [7.862, 0.697, 11.258], [5.207, 7.845, 14.117], [8.772, 5.108, 12.604], [8.926, 6.031, 8.126], [8.643, 1.626, 9.064], [3.774, 10.405, 6.842], [4.671, 6.383, 13.121], [9.267, 8.933, 15.599], [4.245, 7.67, 8.073], [7.83, 5.786, 5.761], [5.086, 8.626, 10.311], [1.404, 4.589, 6.625], [9.88, 8.878, 18.905], [1.243, 7.9, 13.922], [8.938, 6.659, 6.616], [8.978, 0.225, 6.844], [4.5, 4.381, 16.987], [2.813, 1.052, 8.923], [6.922, 3.356, 11.968], [2.532, 2.39, 9.863], [1.927, 1.857, 11.241], [3.767, 4.948, 10.718], [8.067, 6.574, 20.521], [8.029, 9.513, 7.401], [0.736, 2.392, 17.11], [9.799, 1.202, 24.027], [4.552, 9.036, 22.926], [1.053, 7.596, 24.45], [6.3, 1.2, 24.027], [1.135, 2.667, 19.23], [9.799, 6.452, 24.026], [3.103, 6.79, 18.776], [2.801, 7.919, 22.633], [8.049, 9.038, 22.929], [2.801, 6.448, 24.023], [5.931, 1.701, 19.307], [1.047, 5.156, 24.392], [1.05, 3.785, 22.924], [9.719, 5.235, 20.288], [8.045, 5.158, 24.399], [2.572, 0.158, 20.35], [8.328, 1.162, 20.07], [8.052, 2.35, 24.453], [9.225, 4.232, 15.563], [6.301, 2.671, 22.638], [4.376, 8.207, 16.76], [8.052, 7.6, 24.453], [4.55, 7.597, 24.452], [8.049, 3.788, 22.927], [3.02, 3.252, 13.894], [8.05, 7.868, 18.924], [6.515, 0.074, 20.307], [8.136, 2.085, 17.177], [2.801, 2.668, 22.632], [4.548, 2.347, 24.451], [4.674, 8.146, 19.134], [8.046, -0.091, 24.402], [9.788, -0.051, 22.442], [6.432, 9.31, 18.786], [1.398, 6.454, 13.288], [1.053, 2.347, 24.451], [2.796, -0.056, 22.441], [2.819, 5.422, 20.347], [6.226, 6.83, 18.701], [3.594, 1.729, 17.267], [4.455, 3.03, 18.608], [4.603, 6.769, 20.677], [1.14, 6.974, 17.175], [2.316, 5.607, 10.71], [1.051, 9.035, 22.925], [9.799, 7.923, 22.638], [6.296, -0.052, 22.441], [1.047, -0.094, 24.394], [4.55, 3.786, 22.924], [2.797, 5.194, 22.44], [1.112, 9.183, 20.811], [0.937, 0.523, 18.783], [6.301, 6.449, 24.026], [6.294, 5.197, 22.44], [6.266, 5.486, 20.3], [4.138, 4.981, 12.274], [0.951, 6.506, 20.23], [4.551, -0.094, 24.397], [1.548, 4.838, 15.433], [6.302, 7.922, 22.638], [4.576, 9.62, 20.674], [9.788, 5.198, 22.44], [7.8, 2.798, 19.002], [9.954, -0.044, 20.31], [9.8, 2.673, 22.638], [2.801, 1.199, 24.024], [1.207, 7.982, 18.936], [4.55, 5.155, 24.396], [8.101, 9.237, 20.757], [7.963, 4.032, 20.79], [1.1, 4.09, 20.814], [3.227, 5.814, 16.738], [2.198, 4.748, 13.876], [0.981, 1.376, 14.584], [2.561, 8.201, 14.836], [9.896, 5.932, 16.369], [4.421, 10.131, 12.375], [4.5, 4.149, 20.621], [0.809, 4.068, 12.898], [9.448, 2.748, 11.766], [1.975, 0.632, 16.716], [9.485, 2.056, 15.664], [2.556, 4.207, 18.68], [0.851, 1.384, 20.906], [3.121, 1.939, 19.786], [2.837, 9.31, 18.744], [10.412, 7.916, 14.907], [2.486, 1.2, 13.233], [9.308, 6.157, 18.449], [9.774, 3.579, 19.053], [6.609, 9.98, 13.424], [4.256, 8.874, 15.22], [7.822, 1.498, 13.645], [6.337, 4.145, 18.755], [8.258, 9.193, 14.337], [3.257, 0.01, 14.955]]}, "run_times": ["melt and quench of 2 cells with the learned potential PET-MAD, 64 runs (169 atoms): 2,076 to 7,426 s each on 4 vCPUs (AMD EPYC, Intel Xeon).", "r²SCAN relaxation, 126 runs (169 atoms): 527 to 4,284 s each on 16 vCPUs (AMD EPYC, Intel Xeon).", "HSE06 single point, 4 runs (169 atoms): 1,064 to 1,341 s each on 16 vCPUs (AMD EPYC, Intel Xeon).", "r²SCAN relaxation, with no result as it passed its time limit: 21,604 s on 16 vCPUs (Intel Xeon)."]}